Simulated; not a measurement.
{"formula": "Sc3ZnAl", "space_group": "Cmcm", "property": "Bader charges", "method": {"name": "r²SCAN, with Bader's analysis of an all-electron density by linearised augmented plane waves (LAPW), on the structure that was relaxed by PAW", "program": "The DFT code, after a first analysis in the DFT code", "known_error": "LAPW is used since a first analysis by PAW showed a very flat density between the atoms. There a small change of the density can create, remove or multiply the electrons outside the atoms, and the DFT code warns that even a small error or strain can change an atom's charge by over 1 e. We give no figure for LAPW's own error, and these values are for one functional, one volume and one k-mesh, and for its default basis. A larger basis can still change or remove a faint maximum."}, "notes": ["Sites are numbered by element in the order of the structure's list, and are given only where an element's atoms differ by 0.05 e or more.", "A Bader charge is not an oxidation state: in a salt it's usually smaller, and in an alloy it also counts how the atoms share the space.", "Our own script averages the atoms' charges, and gives any maximum of the density on a bond between two like atoms of a non-metal or metalloid to those atoms.", "Electrons between the atoms, as in an electride, count as an atom's unless the density has a maximum there.", "The remaining notes are on the crystal's structure and ground state.", "r²SCAN can give a metal moments that are too large, or that the real one lacks, and can choose the wrong order."], "values": {"mean_charges_e": {"Sc": 1.14, "Zn": -1.39, "Al": -1.75}, "charges_of_unlike_sites_e": {"Sc1": 1.03, "Sc2": 1.37, "Sc3": 1.03}, "mean_basin_volumes_Å3": {"Sc": 14.6, "Zn": 25.3, "Al": 29.7}, "electrons_outside_the_atoms_per_formula_unit": 0.3}, "structure": {"cell": {"a": 4.777, "b": 17.759, "c": 4.776}, "sites": [["Sc", "4c", 0, 0.0597, 0.25], ["Sc", "4c", 0, 0.2496, 0.25], ["Sc", "4c", 0, 0.4386, 0.25], ["Zn", "4c", 0, 0.6543, 0.25], ["Al", "4c", 0, 0.8452, 0.25]], "relaxed_in": "r²SCAN", "starting_structure": "a calculated one from the Alexandria database"}, "ground_state": {"method": "r²SCAN", "program": "dft", "energy_above_hull_meV_per_atom": 41, "magnetic_order": "ferromagnetic"}, "notes_on_the_results": {"notes": ["The density has maxima away from the nuclei, whose 0.30 electrons per formula unit belong to no atom.", "Those maxima are faint: on the way to a nearby nucleus the density falls by at most 0.78%. The charges of a formula unit's atoms add up to the electrons outside the atoms, and so depend on them too.", "Without the faint maxima, the charge of one of Sc's sites would be about 0.15 e lower, by a rough estimate that shares each maximum equally among its nearest atoms.", "No other run in this record confirms LAPW's figures.", "The LAPW run was spin-polarised, and its cell of 10 atoms ended with an absolute magnetisation of 3.43 μB, for the first analysis's 3.42.", "The basins leave out 2% of the cell, where the density is under 0.001 electrons per bohr³ or belongs to no atom."]}, "run_times": {"this_property": ["r²SCAN single point with Bader charges (10 atoms, 448 k-points, spin-polarised): 45 s on 16 vCPUs (AMD EPYC).", "r²SCAN all-electron LAPW single point with Bader charges (10 atoms, 448 k-points, spin-polarised): 4.6 min on 4 vCPUs (Intel Xeon).", "Together these used 30 vCPU-minutes."]}}